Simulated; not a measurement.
{"fragment": "AlCl3", "formula": "AlCl3", "covered_by": "PF3*, 3 in the cell, or 3.0 a nm²", "face": "RhAl(110)", "about": "Part of a network of reactions for the thermal atomic layer deposition of RhAl on itself. The slab was cut from the crystal at rev-vdW-DF2's lattice (a = 2.990 Å), and is 6.4 Å thick, with its lowest 50% of atoms held and Al and Rh outermost. In rev-vdW-DF2 it had the lowest surface energy of 8 endings of 5 low-index faces that aren't polar, each in its smallest cell, at chemical potentials midway between those of the film's equilibria with its two neighbouring solids. In rev-vdW-DF2's tests of this slab with Cl, CO and an adatom, a finer k-mesh than the energies' moved an energy of adsorption by up to 0.04 eV (2.3%), a wider cell (where the site was the same) by 0.009 eV (0.5%), and more held layers by 0.06 eV (3.7%), where the percentages are of those energies' mean size.", "method": "Plane-wave PAW DFT in our DFT code. rev-vdW-DF2 made the structures and vibrations, from starts that learned potentials proposed, and r²SCAN+rVV10, optB88-vdW and RPBE are single points on those structures. optB88-vdW is close kin to rev-vdW-DF2, so their agreement shows little. RPBE has no dispersion, so it binds large fragments too weakly, to the slab and to each other. A star marks what is adsorbed. Energies are electronic, with no zero-point energy unless they say so. PET-MAD ran with D3 dispersion. The slab is Al32Rh32, with its lowest 32 atoms held, in a cell of 1.01 nm² by 27.5 Å, with a dipole correction. Its k-mesh is 2×2 shifted for structures and 3×3 for energies, which are extrapolated from a Gaussian smearing of 0.2 eV. Each energy had a search for lower electronic states. rev-vdW-DF2's also tested for a magnet, and the other methods have spin only where it found one. In a bond or a structure the slab's atoms are marked (s) and the layer's (l), and z is from the slab's highest atom under the layer alone. Atoms count as bonded within 1.22 times the sum of their covalent radii plus 0.1 Å, and hollows of different stacking aren't told apart. Wavenumbers are with the slab held still, so by the reduced mass the stretch of a bond to one of its atoms is too low, by up to about half where that atom is much the lighter. The layer is held still too, so the stretch of a heavy atom's bond to one of its light atoms can be several times too low. The layer's copies are spectators, and whatever the equation names is added to them. Every structure has that same count, which stay whole on the slab but are arranged anew, and its energy is taken against the layer alone, as its own search arranged it, which needn't be the lowest way. What is added can squeeze the spectators into the rest of a small cell, which can cost more than on a wide face at this coverage. Only a metal atom that is added, bare or in a complex, may bond to spectators, and not if one of its ligands is their like. Any other bond to one counts as another species, and so as another step. Whether such a layer would form, or last at a process's temperature, isn't tested here.", "the_layer_alone_in_rev-vdW-DF2": {"copies_by_their_bonds": {"P to 1 Rh": 3}}, "known_errors": ["Against 9 binding energies of H, O and small molecules on Ru, Rh and Ir, derived from measurements, the mean absolute error was 0.33 eV (29% of the mean size) in rev-vdW-DF2, 0.49 (43%) in r²SCAN+rVV10, 0.33 (29%) in optB88-vdW and 0.29 (25%) in RPBE. In rev-vdW-DF2, all of them were too strong. RPBE's error is mostly that of NH₃ and two alkanes, which it binds too weakly or not at all. In rev-vdW-DF2, 7 differences between them of over 0.2 eV (0.61 on average) were 25% off, and 100% had the right sign. So rev-vdW-DF2 missed our pass mark (0.2 eV and 25%, with differences under 50% off and 85% right in sign). Trends between faces are barely tested. No measured case had a halogen, a precursor or a large ligand, or was on Mo or a compound.", "In all 26 whole reactions that were checked against tabulated enthalpies (of metal halides, carbonyls and RuO₄), all four methods put the way from the gaseous precursor to the film too far uphill, by a mean 1.6 to 1.9 eV a molecule (47% to 57% of the mean size). Their spread doesn't show this error, and how it's shared among the steps is unknown.", "That check is of clean faces. Among spectators only two values were checked, water's binding among O on Ru and CO's barrier to burning among O on Rh (with 0.44 of a layer, against the measured 0.5), and the mean absolute error was 0.18 eV (20% of the mean size) in rev-vdW-DF2, 0.33 (37%) in r²SCAN+rVV10, 0.18 (21%) in optB88-vdW and 0.27 (30%) in RPBE. These are too few for a pass.", "A lower arrangement may exist. A fragment that is no step's reactant has seldom had such a start.", "Of 161 random states and tops on covered faces, a search twice as long from another seed found one lower by over 0.1 eV for 29 (18%), by 1.12 eV at most, and only a higher one for 25. It found one for 1 of the 2 that had none.", "In 14 random cases with no spin in the narrower cells, VASP's r²SCAN+rVV10 gave the saddles' heights over their two ends within 0.008 eV of this program's on average (1.0% of their mean size), and 0.04 eV at worst."], "search": "The learned potential PET-MAD relaxed 56 starts, and then 32 changes to the lowest. The starts brought the free molecule down onto the layer or into a hole in it, or took its poses from the clean face, so a lower form may lie behind a barrier. Some were set aside, as a spectator broke up (8 starts); it broke up (2 starts). Another learned potential relaxed the lowest again. DFT relaxed 6 of the proposed structures.", "reaction": "AlCl3(g) → AlCl3*", "its_energy_eV": {"covered": {"rev-vdW-DF2": -1.88, "r²SCAN+rVV10": -2.17, "optB88-vdW": -1.94, "RPBE": -0.45, "range": "1.72 eV, 107% of their mean size (0.29 eV without RPBE)", "signs": "agree"}, "clean": {"rev-vdW-DF2": -1.94, "r²SCAN+rVV10": -2.15, "optB88-vdW": -1.94, "RPBE": -0.94}}, "rise_from_the_clean_face_eV": {"rev-vdW-DF2": 0.06, "r²SCAN+rVV10": -0.02, "optB88-vdW": 0.0, "RPBE": 0.49, "range": "0.51 eV, 358% of their mean size (0.08 eV without RPBE)", "signs": "too near zero to tell"}, "entrance": "PET-MAD pressed the molecule through the layer onto the slab and lifted it off in several ways, and DFT relaxed only the highest point of the lowest one or two, with the height of its centre held and springs that keep its bonds from stretching far, which can raise it. A point whose layer then moved by over 0.8 Å is passed over, so the easiest way in may be lower. It lay 5.0 Å from the slab, and at -0.24 eV against the free molecule in rev-vdW-DF2. So no clear barrier over the gas was seen, but the potential may hide one further in. The layer moved by up to 0.4 Å in that relaxation, so a point further in may lie higher.", "in_rev-vdW-DF2": {"bonded": "Al to 1 Al and 1 Rh; Cl to 1 Al; Cl to 1 Rh", "bonded_on_the_clean_face": "Al to 1 Al and 1 Rh; Cl to 1 Rh; Cl to 1 Al", "bonds_to_the_slab_Å": {"Al1–Rh(s)": [2.44], "Al1–Al(s)": [3.09], "Cl2–Al(s)": [2.67], "Cl3–Rh(s)": [2.62]}, "own_bonds_Å": {"Al1–Cl2": 2.27, "Al1–Cl3": 2.28, "Al1–Cl4": 2.12}, "bader_charge_e": -0.07, "bader_charges_e": {"Al1": 2.19, "Cl2": -0.79, "Cl3": -0.69, "Cl4": -0.79}, "work_function_eV": {"the_layer_alone": 5.28, "with_it": 5.78}, "wavenumbers_cm-1": "49 60 73 91 120 135 141 159 227 332 344 517", "to_the_nearest_spectators_Å": ["Cl2–P(l) 3.40", "Cl3–P(l) 3.73", "Cl3–P(l) 3.97"], "structure_Å": "Al1 0.00 0.00 2.18; Cl2 -1.73 1.43 2.52; Cl3 1.73 1.47 2.44; Cl4 -0.02 -1.32 3.83; Al(s) -0.95 2.01 0.03; Rh(s) -0.02 -0.41 -0.22; Rh(s) 1.66 2.03 -0.12; P(l) -1.64 4.81 2.15; P(l) 3.60 4.69 2.19; P(l) 5.16 -0.50 2.17"}, "doubts": ["Some of these results are doubtful; see the notes after them."], "notes_on_the_results": {"doubts": ["On PET-MAD 68 of 112 starts of AlCl3* on the clean face broke up, so it may split as it lands. Its state is only the lowest that stayed whole."]}, "run_times": ["a search for a fragment's layers with the learned potential PET-MAD (96 atoms): 1,509 s on 16 vCPUs (AMD EPYC).", "anneals by molecular dynamics, and relaxations with a learned potential, and not DFT (76 atoms): 101 s on one shared H100.", "relaxations with a learned potential, and not DFT, 2 runs (76 to 80 atoms): 2 s each on one shared H100.", "rev-vdW-DF2 relaxation of a slab in our DFT code, 11 runs (76 to 80 atoms): 58 to 217 s each on 16 vCPUs (AMD EPYC, Intel Xeon).", "rev-vdW-DF2 single point on a slab in our DFT code, with a search for lower electronic states, 6 runs (76 to 80 atoms): 109 to 698 s each on 16 vCPUs (AMD EPYC, Intel Xeon).", "a search for a fragment's poses with the learned potential PET-MAD (68 atoms): 468 s on 16 vCPUs (AMD EPYC).", "a search for a fragment's poses among spectators with the learned potential PET-MAD (80 atoms): 494 s on 16 vCPUs (AMD EPYC).", "r²SCAN+rVV10 single point on a slab in our DFT code, with a search for lower electronic states, 3 runs (76 to 80 atoms): 97 to 387 s each on 16 vCPUs (AMD EPYC, Intel Xeon).", "optB88-vdW single point on a slab in our DFT code, with a search for lower electronic states, 3 runs (76 to 80 atoms): 34 to 80 s each on 16 vCPUs (AMD EPYC, Intel Xeon).", "RPBE single point on a slab in our DFT code, with a search for lower electronic states, 3 runs (76 to 80 atoms): 37 to 61 s each on 16 vCPUs (Intel Xeon).", "rev-vdW-DF2 force constants of an adsorbate by finite differences in our DFT code (80 atoms): 311 s on 16 vCPUs (AMD EPYC).", "rev-vdW-DF2 relaxation with a molecule's height held in our DFT code, with the learned potential PET-MAD choosing the steps, 2 runs (80 atoms): 58 to 105 s each on 16 vCPUs (AMD EPYC)."]}